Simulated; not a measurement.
{"formula": "TiIrSb", "space_group": "F-43m", "property": "dielectric response", "method": {"name": "r²SCAN perturbation theory, at 0 K", "program": "dft"}, "notes": ["In our tests on crystals that have gaps under 1.5 eV and no Pb or Bi, the electronic permittivity was up to 40% off.", "The indices and the reflectance, at normal incidence, hold well below the gap and above the vibrations, and the polarisability is by Clausius and Mossotti's relation.", "The listed frequencies are harmonic, at Γ and transverse, with each degenerate set given once. Stability away from Γ wasn't calculated.", "The static permittivity is for a cell that keeps its shape, so it leaves out any part from a piezoelectric strain.", "The values leave out spin–orbit coupling.", "The remaining notes are on the crystal's structure and ground state.", "With spin–orbit coupling a gap in r²SCAN is usually too narrow, so it needn't be nearer the real one than the gap without."], "caution": "Some of these results are doubtful; see the notes after them.", "structure": {"cell": {"a": 6.137}, "sites": [["Ti", "4a", 0, 0, 0], ["Ir", "4c", 0.25, 0.25, 0.25], ["Sb", "4b", 0.5, 0.5, 0.5]], "relaxed_in": "r²SCAN", "starting_structure": "a calculated one from the Alexandria database"}, "values": {"static_permittivity": 24.3, "electronic_permittivity": 16.2, "ionic_permittivity": 8.09, "refractive_index": 4.03, "principal_refractive_indices": [4.026, 4.026, 4.026], "birefringence": 0.0, "reflectance_below_the_gap": 0.363, "electronic_polarisability_Å3_per_formula_unit": 11.5, "static_permittivity_tensor": [[24.3, 0, 0], [0, 24.3, 0], [0, 0, 24.3]], "electronic_permittivity_tensor": [[16.2, 0, 0], [0, 16.2, 0], [0, 0, 16.2]], "born_charges_e": [{"site": "Ti", "mean": 3.14}, {"site": "Ir", "mean": -5.58}, {"site": "Sb", "mean": 2.44}], "infrared_active_frequencies_cm-1": [192, 229], "permittivity_that_each_adds": [4.46, 3.63], "other_optical_frequencies_cm-1": [], "highest_polar_longitudinal_frequency_cm-1": 264}, "ground_state": {"method": "r²SCAN", "program": "dft", "energy_above_hull_meV_per_atom": 0, "magnetic_order": "none"}, "notes_on_the_results": {"notes": ["The k-mesh may be coarse for the vibrations. It wasn't refined further, since a small error in their forces would change the static permittivity by under 4%.", "Of the 8.09 that the ions add to the mean permittivity, 4.46 comes from the vibration at 192 cm⁻¹ (kinetic energy 60% Sb and 40% Ir) and 3.63 from that at 229 cm⁻¹ (87% Ti). The polar vibrations' mean frequency, weighted by what each adds and taken over inverse squares, is 206 cm⁻¹.", "The lowest optical vibration's kinetic energy is 60% Sb and 40% Ir, and the highest one's 87% Ti.", "The remaining notes are on the crystal's structure and ground state.", "Without spin–orbit coupling, a narrow gap in r²SCAN of a compound of Sb, Te, Hg or Tl can be too wide as well as too narrow."], "on_the_method": {"known_error": "In our tests against measurements, in r²SCAN, electronic permittivities over 5, in transition metals' compounds, were typically 16% too high (12 crystals), and static ones from 20 to 40 were 16% off (20, mostly measured at room temperature)."}}, "run_times": {"this_property": ["r²SCAN DFPT Γ-point phonons, permittivity and Born charges with their ground state (3 atoms, 6×6×6 k-mesh, further k-points of its own for the field's response): 12 s on 4 vCPUs (AMD EPYC)."]}}